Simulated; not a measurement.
{"formula": "Sr4SnO6", "space_group": "R-3c", "property": "surface energy and band edges", "of": {"face": "(1 0 -1 1)", "terminations": ["O, with 2 Sr at 0.25 Å beneath it as cut", "Sr, with O at 0.25 Å beneath it as cut"]}, "method": {"name": "r²SCAN on a slab, with HSE06 for the band edges that are marked so", "program": "dft", "known_error": "In our tests on ten faces, ionisation energies were on average 0.4 eV off in HSE06 and 0.8 in r²SCAN, and up to 1.1 and 1.7 too low (MgO), and seven faces' affinities 0.3 and 0.4 eV off on average, and up to 0.9 and 1.2; the surface energy is untested."}, "notes": ["The band edges are the crystal's own, and leave out the face's states in the gap, which either side may hold.", "The cut breaks 24.6 Sr–O (2.48 to 2.88 Å) and 2.1 Sn–O (2.10 Å) bonds per nm², for the two new faces together.", "The slab's two sides differ, so its energy and stress are their means, and any pair of numbers is in the order of the terminations.", "The slab is bare and stoichiometric. A learned potential (PET-OMat) chose its cut and starting positions, from which r²SCAN relaxed it, with its middle held. A reconstruction may have been missed.", "The values leave out spin–orbit coupling.", "The remaining notes are on the crystal's structure and ground state.", "The gap in r²SCAN is typically 20 to 30% too narrow, by our tests."], "caution": "Some of these results are doubtful; see the notes after them.", "values": {"mean_surface_energy_J_per_m2": 1.06, "ionisation_energy_eV": [4.02, 4.73], "electron_affinity_eV": [0.28, 1.0], "ionisation_energy_hse06_eV": [4.68, 5.41], "electron_affinity_hse06_eV": [-0.01, 0.72], "filled_surface_states_above_valence_top_eV": 0.31, "empty_surface_states_below_conduction_bottom_eV": 0.68, "mean_tensile_surface_stress_averaged_over_directions_N_per_m": 0.9, "outer_atoms_move_out_from_slab_middle_A": [{"O": -0.07}, {"Sr": -0.24}]}, "structure": {"cell": {"a": 9.895, "c": 12.044}, "sites": [["Sr", "6a", 0, 0, 0.25], ["Sr", "18e", 0.3597, 0, 0.25], ["Sn", "6b", 0, 0, 0], ["O", "36f", 0.0275, 0.1851, 0.3987]], "relaxed_in": "r²SCAN", "starting_structure": "a calculated one from the Alexandria database", "slab": {"atoms": 66, "thickness_A": 20.9, "surface_cell": {"a": 6.98, "b": 6.98, "gamma": 90.2}}}, "ground_state": {"method": "r²SCAN", "program": "dft", "energy_above_hull_meV_per_atom": 25, "magnetic_order": "none"}, "notes_on_the_results": {"notes": ["The lowest of the face's empty states lies only 0.96 eV under the lower of the two vacuum levels. If it's on that side, it may reach well outside the face."]}, "run_times": {"this_property": ["The learned potential PET-OMat, first guess at the structure, which DFT may not use (22 atoms): 10 s on 4 vCPUs (AMD EPYC).", "The learned potential PET-OMat, screening and relaxations of candidate slabs, 3 runs (at most 128 atoms): from 56 s (1 face) to 7.1 min (12 faces) on 16 vCPUs, summing to 12 min.", "r²SCAN relaxation in a fixed cell (66 atoms, 6 k-points, cell with vacuum, 5 steps): 87 s on 4 vCPUs (Intel Xeon Platinum 8488C).", "r²SCAN relaxation in a fixed cell, 5 runs (cell with vacuum): from 28 s (66 atoms, 4 k-points, 7 steps) to 59 s (110 atoms, 4 k-points, 6 steps) on 16 vCPUs (AMD EPYC), summing to 3.3 min.", "r²SCAN single point, 10 runs (cell with vacuum): from 11 s (66 atoms, 4 k-points) to 1.8 min (110 atoms, 9 k-points) on 16 vCPUs, summing to 7.2 min.", "r²SCAN single point, 5 runs: from 14 s (22 atoms, 36 k-points) to 2.3 min (44 atoms, 9 k-points, cell with vacuum) on 4 vCPUs (Intel Xeon), summing to 4.1 min.", "r²SCAN single point with band energies, 3 runs (9 k-points, cell with vacuum): from 51 s (66 atoms, bands at 20 k-points) to 3.2 min (110 atoms, bands at 14 k-points) on 16 vCPUs (AMD EPYC), summing to 5.3 min.", "r²SCAN single point with band energies (22 atoms, 3×3×3 k-mesh, bands at 1 k-point): 13 s on 4 vCPUs (Intel Xeon).", "HSE06 single point with band energies (22 atoms, 3×3×3 k-mesh, bands at 3 k-points): 28 s on 16 vCPUs (AMD EPYC).", "HSE06 single point, 3 runs (4 k-points, cell with vacuum): from 28 s (44 atoms) to 4.2 min (66 atoms) on 16 vCPUs, summing to 5.5 min.", "Together these used 9.6 vCPU-hours.", "These runs were for 4 cuts of its faces together."]}}